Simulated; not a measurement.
{"formula": "MoMnPt2", "space_group": "P4/mmm", "property": "relaxed structure and formation energy", "method": {"name": "r²SCAN", "program": "our DFT code", "known_error": "On magnetic metals in our tests, it missed measured formation enthalpies by 0.08 eV per atom and volumes by 2% on average. Its competing phases and elements may have used any of our builds. Put on one zero, their energies agreed within 0.13 meV per atom in nine of ten, but about one magnetic run in fifty ended in another state."}, "notes": ["A learned potential took the relaxation's first steps, and DFT finished it. No distortion of lower symmetry was looked for, except any that an order of spins or orbitals brings, so the crystal may be unstable against one.", "The values with spin–orbit coupling rest on a further run, with no atom moved and the spins started along c. All the others leave it out. In our tests on six compounds, our DFT code and VASP differed by 0.01 eV per atom on average in the coupling's effect on the formation energy.", "The hull is built from a list of measured and predicted phases of these elements, in the same method. Most of those were relaxed by a learned potential and then loosely by DFT, which in a few left the potential's cell as it was.", "In our tests the cohesive energies of 22 transition metals missed by 0.4 eV per atom on average, and a compound carries its elements' errors in proportion.", "The states at the Fermi level are averaged over about 0.1 eV.", "The formation energy is relative to bcc Mo, antiferromagnetic δ-Mn (lower in r²SCAN than its usual form) and fcc Pt.", "Our list of phases has no other structure of this formula, so none was compared.", "r²SCAN can give a metal moments that are too large, or that the real one lacks, and can choose the wrong order."], "structure": {"cell": {"a": 2.765, "c": 7.82}, "sites": [["Mo", "1a", 0, 0, 0], ["Mn", "1b", 0, 0, 0.5], ["Pt", "2h", 0.5, 0.5, 0.2537]], "relaxed_in": "r²SCAN", "before_relaxation": {"source": "a calculated one from the Alexandria database", "space_group": "P4/mmm", "cell": {"a": 2.793, "c": 7.795}, "sites": [["Mo", "1a", 0, 0, 0], ["Mn", "1b", 0, 0, 0.5], ["Pt", "2h", 0.5, 0.5, 0.2528]]}}, "values": {"formation_energy_eV_per_atom": -0.514, "energy_above_hull_meV_per_atom": 40, "cohesive_energy_eV_per_atom": 5.57, "band_gap_eV": 0.0, "states_at_fermi_level_per_eV_per_atom": 0.38, "unenhanced_sommerfeld_coefficient_mJ_per_K2_per_mol_of_atoms": 0.9, "density_g_per_cm3": 15.03, "volume_Å3_per_atom": 14.95, "magnetic_order": "antiferromagnetic", "kind_of_order_is_decided_in_this_method": true, "net_moment_μB_per_formula_unit": 0.0, "formation_energy_with_spin_orbit_eV_per_atom": -0.501, "band_gap_with_spin_orbit_eV": 0.0, "states_at_fermi_level_with_spin_orbit_per_eV_per_atom": 0.4, "dimensions_of_bonding": 3, "is_polar": false, "nearest_neighbours_Å": {"Mn–Pt": 2.74, "Mo–Mo": 2.76}, "neighbours": {"Mo": "4 Mo at 2.76 Å and 8 Pt at 2.79 Å [cuboctahedron]", "Mn": "8 Pt at 2.74 Å and 4 Mn at 2.76 Å [cuboctahedron]", "Pt": "4 Mn at 2.74 Å, 4 Pt at 2.76 Å and 4 Mo at 2.79 Å [cuboctahedron]"}, "shortest_distances_of_other_pairs_Å": {"Mo–Mn": 3.91}, "lowest_mixture_of_other_formulas": [{"formula": "MnPt", "space_group": "P4/mmm", "share_of_atoms": 0.5, "formation_energy_eV_per_atom": -0.76, "structure_is_from": "the Materials Project"}, {"formula": "MoPt", "space_group": "Pmma", "share_of_atoms": 0.5, "formation_energy_eV_per_atom": -0.348, "structure_is_from": "the Materials Project"}], "energy_above_that_mixture_meV_per_atom": 40}, "run_times": {"relaxation_and_ground_state": ["The learned potential PET-OMat, first guess at the structure, which DFT may not use (4 atoms): 6 s on 4 vCPUs (AMD EPYC).", "Our DFT code, r²SCAN single point, 14 runs (spin-polarised): from 7 s (4 atoms, 128 k-points) to 34 s (16 atoms, 200 k-points, light settings) on 4 vCPUs (AMD EPYC), summing to 3.8 min.", "Our DFT code, r²SCAN single point, 3 runs (16 atoms, spin-polarised, light settings): from 17 s (192 k-points) to 19 s (256 k-points) on 16 vCPUs (AMD EPYC), summing to 55 s.", "Our DFT code, r²SCAN relaxation (4 atoms, 600 k-points, spin-polarised, 5 steps): 16 s on 4 vCPUs (AMD EPYC).", "Our DFT code, r²SCAN relaxation, 3 runs (spin-polarised): from 10 s (4 atoms, 3,468 k-points, 4 steps) to 14 s (8 atoms, 336 k-points, 6 steps) on 16 vCPUs (AMD EPYC), summing to 37 s.", "Our DFT code, r²SCAN single point with band energies (8 atoms, 810 k-points, bands at 186 k-points, spin-polarised): 19 s on 16 vCPUs (AMD EPYC).", "Our DFT code, r²SCAN single point with density of states (8 atoms, 144 k-points, 1,152-point k-mesh for the density of states, spin-polarised): 28 s on 4 vCPUs (AMD EPYC).", "Our DFT code, r²SCAN+SOC single point with density of states (8 atoms, 144 k-points, 1,152-point k-mesh for the density of states): 26 s on 16 vCPUs (AMD EPYC).", "Together these used 55 vCPU-minutes."]}}